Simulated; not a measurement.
{"formula": "Ti8C4N", "space_group": "R-3m", "property": "orbital make-up of the electronic states", "method": {"name": "r²SCAN, with Löwdin's projections of the states", "program": "our DFT code", "known_error": "In our tests on 61 crystals, our DFT code and VASP agreed within 0.05 eV on a centre and 1 point on a share nine times in ten, but another choice of orbitals often changes a share by 10 to 60% of itself, and typically moves a centre by 0.1 eV, or by 0.3 for an early metal's d and 0.7 for a metal's p."}, "notes": ["Our DFT code projects the states on free atoms' orbitals, made orthogonal by Löwdin's method, and our own script averages over energy, so counts and shares are approximate.", "A shell's centre is the mean energy of the middle 80% of its filled states, over all its element's atoms, and its marks are the means around their 10% and 90% points. Its count includes its share of the bonds, so a formally empty shell has one too.", "What a shell has below the lowest energy that is counted, as in the 2s bands of N, O and F, is left out, so its count can be short.", "Energies are from the Fermi level, and states are counted down to −12 eV. A shell may have gaps between its marks, so its centre is a mean and needn't be a level. Weight in a distant band can pull a mark far out, and the centre too.", "Densities of states are of both spins, and are converged to about 5%, except beside narrow peaks and in dips. Those at the Fermi level are averaged over about 0.1 eV, so beside a steep edge they take in its tail.", "The rest of the states lies in shells that aren't named, such as most elements' outer s, or in no orbital, as between the atoms. Most metals' empty p shells aren't projected on, so their neighbours' counts and shares take in part of that weight."], "values": {"filled_shells": {"Ti 3d": {"electrons_per_atom": 2.8, "centre_eV": -2.43, "lower_mark_eV": -6.5, "upper_mark_eV": -0.5}, "C 2p": {"electrons_per_atom": 3.4, "centre_eV": -3.56, "lower_mark_eV": -5.1, "upper_mark_eV": -2.3}, "N 2p": {"electrons_per_atom": 4.2, "centre_eV": -4.83, "lower_mark_eV": -5.8, "upper_mark_eV": -3.0}}, "states_at_the_fermi_level_per_eV_per_atom": 0.39, "mean_states_per_eV_per_atom_in_ranges_from_the_fermi_level": {"−1.5 to 0 eV": 0.59, "−0.3 to 0 eV": 0.31, "0 to 0.3 eV": 0.48, "0 to 1.5 eV": 0.58}, "shares_at_the_fermi_level_percent": {"Ti 3d": 90, "C 2p": 4, "N 2p": 1, "the rest": 5}, "states_at_the_fermi_level_per_eV_per_atom_of_its_element": {"Ti 3d": 0.57, "C 2p": 0.055, "N 2p": 0.037}}, "structure": {"cell": {"a": 6.104, "c": 14.693}, "sites": [["Ti", "6c", 0, 0, 0.2553], ["Ti", "18h", 0.1616, 0.8384, 0.5872], ["C", "3a", 0, 0, 0], ["C", "9e", 0.5, 0, 0], ["N", "3b", 0, 0, 0.5]], "relaxed_in": "r²SCAN", "starting_structure": "a calculated one, made by putting other elements into a structure from the Materials Project or the Crystallography Open Database and relaxing it with the learned potential PET-OMat"}, "ground_state": {"method": "r²SCAN", "program": "our DFT code", "energy_above_hull_meV_per_atom": 15, "magnetic_order": "none"}, "notes_on_the_results": {"notes": ["Within 1.5 eV of the Fermi level the density of states, per eV and atom and averaged over about 0.1 eV, is highest (0.97) at −1.15 eV. It stays above half of that from −1.63 to −0.88 eV, which reaches beyond those 1.5 eV. Within 1.5 eV of the Fermi level it is lowest (0.27) at −0.20 eV."]}, "run_times": {"this_property": ["Our DFT code, r²SCAN single point with density of states (13 atoms, 7×7×7 k-mesh, 13×13×13 k-mesh for the density of states): 19 s on 16 vCPUs (AMD EPYC)."]}}